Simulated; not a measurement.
{"property": "how strain changes a hop's barrier", "host": "zinc-blende ZnTe", "formula": "ZnTe", "defect": "Sc on a site of Zn paired with a vacancy of Zn", "symbol": "Sc_Zn–v_Zn", "method": "Plane-wave PAW DFT, in a supercell of 256 sites with one k-point away from Γ, Gaussian smearing of 0.01 eV and no symmetry, at 0 K and without vibrations, dispersion or spin–orbit coupling. The starts are the lowest form and the highest saddle of the lowest path for long-range travel that a search with elastic bands had found in r²SCAN, without strain and with an older build. That path keeps the vacancy within 6.0 Å of the guest. r²SCAN relaxed the atoms to 0.005 eV/Å without strain, and to 0.01 at each strain of the series. The saddle, to twice those forces, came from a minimum-mode search that tested its curvature and order once but not its ends, and was mostly followed by relaxations across that mode and our own Newton steps along it. HSE06, PBEsol and DD-r²SCAN each moved the atoms again, without strain. Each method has its own lattice and elastic constants, and its cutoff's middle is 450 eV in r²SCAN, 390 eV in HSE06, 390 eV in PBEsol and 450 eV in DD-r²SCAN. DD-r²SCAN is a dielectric-dependent global hybrid on r²SCAN, whose 12.7% of exact exchange is the inverse of r²SCAN's optical permittivity. Each relaxed cell was searched for lower electronic states. A strained one starts from the unstrained structure and magnetic order, so another form may come lower under strain. Dipoles come from the stress less the perfect supercell's, averaged over the defect's own symmetry. Charged formation energies have Kumagai and Oba's correction, with r²SCAN's static permittivity and its slope in the strain. Their dipoles take the band edge's own slope, in place of the program's estimated offset. A barrier is a plain difference of energies.", "known_error": "This kind missed its check against measurements. The main methods missed five measured migration volumes, all small, by 93% of their mean size on average. Only one was in a host with a gap, germanium, where r²SCAN has the right sign but over twice the size. No saddle's anisotropy was checked. A migration volume can depend on the supercell's size, mostly in oxides and Ge. In r²SCAN a larger supercell changed 13 of 77 migration volumes by over 10% and 0.5 Å³, with a median of 19% among those. Ten of them were among the 32 in oxides, and two among the five in Ge.", "definitions": "Strain and stress are positive in tension. The conventional cell's a lies along x and its b in the plane of x and y, and tensors are listed as xx, yy, zz, yz, xz and xy. The elastic dipole is minus the formation energy's slope in the strain, with the atoms' chemical potentials fixed. The relaxation volume is that energy's slope in the pressure, where 1 Å³ is 6.24 meV/GPa. It's the crystal's change of volume at a fixed number of sites. An atom's listed neighbours are only its nearest, and may leave out bonds that are over about a tenth longer. So these volumes and the series leave out the new site that a vacancy's atom may take elsewhere, which its formation volume and enthalpy would include. A charged defect's values depend on where its electrons go, and have the Fermi level tied to the valence band's top unless they name the conduction band. Where a strain splits either edge, dipoles and slopes take its mean. The barrier is the saddle's energy over the lowest form's, which needn't lie beside it, and leaves out the defect's formation. The migration dipole is the saddle's less the mean over the lowest form's orientations, and a positive migration volume means that pressure raises the barrier. Under biaxial strain the crystal is a film on the named plane with a free face, and under uniaxial stress a bar along the named direction with free sides, both by linear elasticity. Slopes are for the printed orientation under each equivalent plane or direction. The series takes at each sign the one that lowers the energy most, as if the defect could turn, and does so for the form and the saddle separately, so it gives the easiest copy of this hop, which needn't be enough for long-range travel. The barrier's slopes hold only while a strain splits the lowest form's orientations by less than kT.", "notes": ["Another form lay within 0.15 eV of the lowest, and could fall below it under strain.", "This charge needn't be the stable one at a given Fermi level.", "PBEsol has no value for the saddle, since an atom moved 0.52 Å from r²SCAN's structure.", "At a biaxial strain of -2% in r²SCAN, the saddle may have changed its form, as an atom moved 0.38 Å.", "At a biaxial strain of +2% in r²SCAN, the saddle may have changed its form, as an atom moved 0.31 Å."], "host_crystal": {"space_group": "F-43m", "a_b_c_Å": {"r²SCAN": [6.114, 6.114, 6.114], "HSE06": [6.146, 6.146, 6.146], "PBEsol": [6.066, 6.066, 6.066], "DD-r²SCAN": [6.111, 6.111, 6.111]}, "volume_per_atom_Å3": {"r²SCAN": 28.57, "HSE06": 29.02, "PBEsol": 27.9, "DD-r²SCAN": 28.53}, "bulk_modulus_GPa": {"r²SCAN": 50, "HSE06": 48, "PBEsol": 50, "DD-r²SCAN": 51}, "elastic_constants_in_r²SCAN_GPa": {"C11": 72, "C12": 39, "C44": 34}, "band_gap_eV": {"r²SCAN": 1.8, "HSE06": 2.16, "PBEsol": 1.24, "DD-r²SCAN": 2.5}, "gap_under_pressure_meV_per_GPa": {"r²SCAN": 101.0, "HSE06": 109.3, "PBEsol": 94.1, "DD-r²SCAN": 105.4}}, "lowest_form": {"charge": -1, "net_spin_μB": 0, "structure_in_r²SCAN": {"point_group_within_0.04_Å": "mm2", "in_words": "One Sc lies between the sites, with 1 Te at 2.72 Å, 4 Te at 2.98 Å and 2 Zn at 3.13 Å. A site of Zn, which in the perfect crystal has 4 neighbours at a mean 2.65 Å, is empty, with 4 Te at 2.45 to 2.69 Å from its middle. A second has the same distances.", "nearest_atoms_Å": ["Sc 0.00 0.00 0.75", "Te -2.94 -2.94 -1.79", "Te 2.94 2.94 -1.79", "Te 0.01 -2.95 1.15", "Te 2.96 -0.01 1.15", "Te -2.96 0.01 1.15", "Te -0.01 2.96 1.15", "Te 0.00 0.00 -1.97", "Zn -1.69 1.69 2.76", "Zn 1.69 -1.69 2.76"]}, "Bader_charges_and_volumes_in_r²SCAN": "Sc +1.68 e and 12.4 Å³; the perfect host's Te -0.61 e and 40.1 Å³; the perfect host's Zn +0.61 e and 17.0 Å³", "elastic_dipole_eV": {"r²SCAN": [-5.2, -5.2, -3.3, 0.0, 0.0, -1.0], "HSE06": [-5.4, -5.4, -3.5, 0.0, 0.0, -1.1], "PBEsol": [-6.8, -6.8, -5.6, 0.0, 0.0, -1.1], "DD-r²SCAN": [-5.2, -5.2, -3.2, 0.0, 0.0, -1.1]}, "relaxation_volume_Å3": {"r²SCAN": -14.6, "HSE06": -16.0, "PBEsol": -20.4, "DD-r²SCAN": -14.2}, "relaxation_volume_with_the_Fermi_level_at_the_conduction_band_Å3": {"r²SCAN": -30.8, "HSE06": -33.6, "PBEsol": -35.4, "DD-r²SCAN": -31.1}}, "saddle": {"charge": -1, "net_spin_μB": 0, "structure_in_r²SCAN": {"point_group_within_0.04_Å": "m", "in_words": "One Sc has 4 Te at 2.75 to 2.83 Å, and lies on a site of Zn, which in the perfect crystal has 4 neighbours at a mean 2.65 Å. One Zn lies between the sites, with 1 Te at 2.48 Å and 2 Te at 2.71 Å. A site of Zn, which in the perfect crystal has 4 neighbours at a mean 2.65 Å, is empty, with 2 Te at 2.44 to 2.50 Å, 1 Te at 2.67 Å and 1 Te at 2.82 Å from its middle. A second has the same distances. The host's other largest moves are Zn by 0.33 Å.", "nearest_atoms_Å": ["Sc -2.17 -1.28 -1.28", "Zn 0.34 0.75 0.75", "Te 2.34 3.21 -2.65", "Te 2.34 -2.65 3.21", "Te 2.72 0.26 0.26", "Te -0.50 0.35 -2.73", "Te -0.50 -2.73 0.35", "Te -0.64 0.35 3.24", "Te -0.64 3.24 0.35", "Te -3.79 -2.90 -2.90", "Te -3.74 0.38 0.38", "Zn -2.27 2.01 2.01"]}, "Bader_charges_and_volumes_in_r²SCAN": "Sc +1.66 e and 13.6 Å³; Zn +0.64 e and 17.5 Å³", "elastic_dipole_eV": {"r²SCAN": [2.5, -0.6, -0.6, 2.3, 0.0, 0.0], "HSE06": [2.3, -0.9, -0.9, 2.3, 0.1, 0.1], "DD-r²SCAN": [2.7, -0.4, -0.4, 2.4, 0.1, 0.1]}, "relaxation_volume_Å3": {"r²SCAN": 1.4, "HSE06": 0.7, "DD-r²SCAN": 2.1}, "relaxation_volume_with_the_Fermi_level_at_the_conduction_band_Å3": {"r²SCAN": -14.7, "HSE06": -16.8, "DD-r²SCAN": -14.8}}, "hop": {"largest_moves_between_its_ends": "Zn by (0.0, 2.9, -2.9) Å", "barrier_eV": {"r²SCAN": 1.37, "HSE06": 1.31, "DD-r²SCAN": 1.37}, "migration_dipole_eV": {"r²SCAN": [7.0, 4.0, 4.0, 2.3, 0.0, 0.0], "HSE06": [7.1, 3.9, 3.9, 2.3, 0.1, 0.1], "DD-r²SCAN": [7.2, 4.1, 4.1, 2.4, 0.1, 0.1]}, "migration_volume_Å3": {"r²SCAN": 16.1, "HSE06": 16.7, "DD-r²SCAN": 16.3}, "slopes_of_the_barrier": {"meV_per_%_of_biaxial_strain": {"(0 0 1), (0 1 0)": {"r²SCAN": -67, "HSE06": -68, "DD-r²SCAN": -69}, "(1 0 0)": {"r²SCAN": -4, "HSE06": -2, "DD-r²SCAN": -4}}, "meV_per_%_of_strain_under_uniaxial_stress": {"[1 1 0], [1 -1 0], [1 0 -1], [1 0 1]": {"r²SCAN": -33, "HSE06": -33, "DD-r²SCAN": -34}, "[0 1 1]": {"r²SCAN": -25, "HSE06": -25, "DD-r²SCAN": -26}, "[0 1 -1]": {"r²SCAN": 22, "HSE06": 23, "DD-r²SCAN": 22}}}, "classical_rates_with_an_assumed_prefactor_of_1e13_per_s": {"at_400_°C": {"log10_of_hops_per_s": {"r²SCAN": 2.7, "HSE06": 3.2, "DD-r²SCAN": 2.7}, "factor_at_1_GPa_of_pressure": {"r²SCAN": 0.18, "HSE06": 0.17, "DD-r²SCAN": 0.17}, "range_of_the_methods_in_decades": 0.5}}}, "agreement_of_the_methods": "Each of the defect's volumes and slopes has 3 to 4 methods. Of the 9 that aren't close to zero, they agree on every sign, and their range is a median 6% of the largest size.", "series_in_r²SCAN": {"hydrostatic_pressure": {"volume_change_%": [-1.5, 0.0, 1.5], "pressure_GPa": [0.77, 0.0, -0.72], "lowest_form": {"mean_distance_from_Sc_to_its_5_nearest_Te_Å": [2.914, 2.929, 2.944], "mean_distance_from_an_empty_site_of_Zn_to_its_neighbours_Å": [2.555, 2.581, 2.609]}, "saddle": {"mean_distance_from_Sc_to_its_4_nearest_Te_Å": [2.769, 2.78, 2.789], "mean_distance_from_an_empty_site_of_Zn_to_its_neighbours_less_any_that_has_left_its_site_Å": [2.565, 2.605, 2.641]}, "barrier_eV": [1.445, 1.375, 1.297]}, "biaxial_strain_on_(0 0 1)_unless_another_is_named": {"strain_%": [-2.0, -1.0, 0.0, 1.0, 2.0], "stress_GPa": [-1.47, -0.71, 0.0, 0.66, 1.27], "volume_change_per_unit_strain": 0.91, "lowest_form": {"plane": ["(0 0 1)", "(0 0 1)", null, "(0 1 0)", "(0 1 0)"], "mean_distance_from_Sc_to_its_5_nearest_Te_Å": [2.896, 2.912, 2.929, 2.934, 2.941], "mean_distance_from_an_empty_site_of_Zn_to_its_neighbours_Å": [2.558, 2.57, 2.581, 2.601, 2.62]}, "saddle": {"plane": ["(1 0 0)", "(1 0 0)", null, "(0 0 1)", "(0 0 1)"], "mean_distance_from_Sc_to_its_4_nearest_Te_Å": [2.766, 2.773, 2.78, 2.785, 2.79], "mean_distance_from_an_empty_site_of_Zn_to_its_neighbours_less_any_that_has_left_its_site_Å": [2.548, 2.575, 2.605, 2.625, 2.648]}, "barrier_eV": [1.391, 1.393, 1.375, 1.311, 1.233]}, "uniaxial_stress_along_[1 1 0]_unless_another_is_named": {"strain_%": [-1.0, 0.0, 1.0], "stress_GPa": [-0.69, 0.0, 0.66], "volume_change_per_unit_strain": 0.45, "lowest_form": {"direction": ["[1 1 0]", null, "[1 0 -1]"], "mean_distance_from_Sc_to_its_5_nearest_Te_Å": [2.923, 2.929, 2.932], "mean_distance_from_an_empty_site_of_Zn_to_its_neighbours_Å": [2.574, 2.581, 2.591]}, "saddle": {"direction": ["[0 1 -1]", null, "[1 1 0]"], "mean_distance_from_Sc_to_its_4_nearest_Te_Å": [2.777, 2.78, 2.782], "mean_distance_from_an_empty_site_of_Zn_to_its_neighbours_less_any_that_has_left_its_site_Å": [2.591, 2.605, 2.615]}, "barrier_eV": [1.373, 1.375, 1.344]}}, "run_times": ["r²SCAN relaxation and search for lower states of the perfect supercell, in the DFT code (256 atoms): 494 s on 32 vCPUs (AMD EPYC).", "r²SCAN relaxation and search for lower states, in the DFT code (255 atoms): 847 s on 32 vCPUs (Intel Xeon 6975P-C).", "r²SCAN relaxations and searches for lower states under strain of the perfect supercell, in the DFT code, 7 runs (256 atoms): 1,006 to 2,238 s each on 32 vCPUs (AMD EPYC 9755, Intel Xeon 6975P-C).", "r²SCAN relaxations and searches for lower states under strain, in the DFT code (255 atoms): 6,975 s on 32 vCPUs (AMD EPYC 9755).", "r²SCAN saddle search and search for lower states, in the DFT code (255 atoms): 2,941 s on 32 vCPUs (AMD EPYC 9755).", "r²SCAN saddle searches and searches for lower states under strain, in the DFT code (255 atoms): 9,821 s on 32 vCPUs (Intel Xeon 6975P-C).", "HSE06 relaxation and search for lower states of the perfect supercell, in the DFT code (256 atoms): 110 s on one H100.", "HSE06 relaxation and search for lower states, in the DFT code (255 atoms): 116 s on one H100.", "HSE06 saddle search and search for lower states, in the DFT code (255 atoms): 124 s on one H100.", "PBEsol relaxation and search for lower states of the perfect supercell, in the DFT code (256 atoms): 418 s on 32 vCPUs (AMD EPYC 9755).", "PBEsol relaxation and search for lower states, in the DFT code (255 atoms): 578 s on 32 vCPUs (AMD EPYC 9755).", "PBEsol saddle search and search for lower states, in the DFT code (255 atoms): 2,941 s on 32 vCPUs (Intel Xeon 6975P-C).", "DD-r²SCAN relaxation and search for lower states of the perfect supercell, in the DFT code (256 atoms): 155 s on one H100.", "DD-r²SCAN relaxation and search for lower states, in the DFT code (255 atoms): 170 s on one H100.", "DD-r²SCAN saddle search and search for lower states, in the DFT code (255 atoms): 164 s on one H100."]}